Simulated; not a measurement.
{"series": "Responses to fields and strains: AlN with 16 Mg on cation sites and 8 X on cation sites, in a cell of 48 formula units, stress-free", "what_changes": "the element X", "about": "These values are gathered from the members' own records, and the series may have further members that aren't given here. A pair of members is compared in the methods that have both. The methods disagree on it if two put it in opposite orders, each by more than any stated margin, and it's otherwise too close to tell if one is within that margin. Signs are counted likewise. A percentage is null where the mean size is within the margin. Agreement between methods doesn't show that they're right.", "quantities": [{"quantity": "the wurtzite phase's static permittivity along c", "methods_and_checks": ["DFT, for one domain at 0 K, from structures that the learned potential PET-MAD proposed. Each functional has its own relaxations. Against measurements, the static permittivity of stress-free cells in r²SCAN+rVV10 had errors of −35 to +15% (9 values) in AlN and its alloys."], "members": [{"member": "Ta", "r²SCAN+rVV10": 13.02, "r²SCAN": 12.66, "PBEsol": 14.65, "HSE06": 12.84}, {"member": "V", "note": "Its own record lists a doubt. In PBEsol and LDA the wurtzite phase's gap is under 0.6 eV, where a functional's error in the gap can weigh heavily on the responses.", "r²SCAN+rVV10": 13.63, "r²SCAN": 13.56, "PBEsol": 15.62, "LDA": 15.64, "HSE06": 13.23}], "agreement": {"margin": 0.05, "all methods": {"on_each_member's_sign": {"agree": 2, "disagree": 0}, "on_each_pair's_order": {"agree": 1, "disagree": 0}}, "r²SCAN against r²SCAN+rVV10": {"on_each_member's_sign": {"agree": 2, "disagree": 0}, "on_each_pair's_order": {"agree": 1, "disagree": 0}, "mean_difference": -0.215, "mean_absolute_difference_as_percent_of_the_mean_size": 1.6, "mean_absolute_difference_in_changes_between_members_as_percent_of_their_mean_size": 47.5}, "PBEsol against r²SCAN+rVV10": {"on_each_member's_sign": {"agree": 2, "disagree": 0}, "on_each_pair's_order": {"agree": 1, "disagree": 0}, "mean_difference": 1.81, "mean_absolute_difference_as_percent_of_the_mean_size": 13.6, "mean_absolute_difference_in_changes_between_members_as_percent_of_their_mean_size": 59.0}, "HSE06 against r²SCAN+rVV10": {"on_each_member's_sign": {"agree": 2, "disagree": 0}, "on_each_pair's_order": {"agree": 1, "disagree": 0}, "mean_difference": -0.29, "mean_absolute_difference_as_percent_of_the_mean_size": 2.2, "mean_absolute_difference_in_changes_between_members_as_percent_of_their_mean_size": 36.1}}}, {"quantity": "the wurtzite phase's e33, in C/m²", "methods_and_checks": ["DFT, for one domain at 0 K, from structures that the learned potential PET-MAD proposed. Each functional has its own relaxations. Against measurements, the constants e of stress-free cells in r²SCAN+rVV10 had errors of −13 to +24% (14 values) in AlN and its alloys."], "members": [{"member": "Ta", "r²SCAN+rVV10": 3.06, "r²SCAN": 2.78, "PBEsol": 3.41, "HSE06": 2.96}, {"member": "V", "note": "Its own record lists a doubt. In PBEsol and LDA the wurtzite phase's gap is under 0.6 eV, where a functional's error in the gap can weigh heavily on the responses.", "r²SCAN+rVV10": 2.13, "r²SCAN": 1.98, "PBEsol": 2.5, "LDA": 2.78, "HSE06": 2.06}], "agreement": {"margin": 0.015, "all methods": {"on_each_member's_sign": {"agree": 2, "disagree": 0}, "on_each_pair's_order": {"agree": 1, "disagree": 0}}, "r²SCAN against r²SCAN+rVV10": {"on_each_member's_sign": {"agree": 2, "disagree": 0}, "on_each_pair's_order": {"agree": 1, "disagree": 0}, "mean_difference": -0.215, "mean_absolute_difference_as_percent_of_the_mean_size": 8.3, "mean_absolute_difference_in_changes_between_members_as_percent_of_their_mean_size": 14.0}, "PBEsol against r²SCAN+rVV10": {"on_each_member's_sign": {"agree": 2, "disagree": 0}, "on_each_pair's_order": {"agree": 1, "disagree": 0}, "mean_difference": 0.36, "mean_absolute_difference_as_percent_of_the_mean_size": 13.9, "mean_absolute_difference_in_changes_between_members_as_percent_of_their_mean_size": 2.2}, "HSE06 against r²SCAN+rVV10": {"on_each_member's_sign": {"agree": 2, "disagree": 0}, "on_each_pair's_order": {"agree": 1, "disagree": 0}, "mean_difference": -0.085, "mean_absolute_difference_as_percent_of_the_mean_size": 3.3, "mean_absolute_difference_in_changes_between_members_as_percent_of_their_mean_size": 3.2}}}, {"quantity": "the wurtzite phase's d33 with its plane clamped, in pm/V", "methods_and_checks": ["DFT, for one domain at 0 K, from structures that the learned potential PET-MAD proposed. Each functional has its own relaxations. Against measurements, the constants d of stress-free cells in r²SCAN+rVV10 had errors of −22 to +28% (9 values) in AlN and its alloys."], "members": [{"member": "Ta", "note": "Its own record lists a doubt. The wurtzite phase's softest strain has a modulus of 67 GPa in r²SCAN+rVV10, 76 GPa in r²SCAN, 41 GPa in PBEsol and 69 GPa in HSE06, so the constants d that involve it are uncertain.", "r²SCAN+rVV10": 21.69, "r²SCAN": 18.3, "PBEsol": 30.65, "HSE06": 21.16}, {"member": "V", "note": "Its own record lists a doubt. In PBEsol and LDA the wurtzite phase's gap is under 0.6 eV, where a functional's error in the gap can weigh heavily on the responses.", "r²SCAN+rVV10": 10.81, "r²SCAN": 9.83, "PBEsol": 15.23, "LDA": 17.2, "HSE06": 10.57}], "agreement": {"margin": 0.05, "all methods": {"on_each_member's_sign": {"agree": 2, "disagree": 0}, "on_each_pair's_order": {"agree": 1, "disagree": 0}}, "r²SCAN against r²SCAN+rVV10": {"on_each_member's_sign": {"agree": 2, "disagree": 0}, "on_each_pair's_order": {"agree": 1, "disagree": 0}, "mean_difference": -2.19, "mean_absolute_difference_as_percent_of_the_mean_size": 13.4, "mean_absolute_difference_in_changes_between_members_as_percent_of_their_mean_size": 22.2}, "PBEsol against r²SCAN+rVV10": {"on_each_member's_sign": {"agree": 2, "disagree": 0}, "on_each_pair's_order": {"agree": 1, "disagree": 0}, "mean_difference": 6.69, "mean_absolute_difference_as_percent_of_the_mean_size": 41.2, "mean_absolute_difference_in_changes_between_members_as_percent_of_their_mean_size": 41.7}, "HSE06 against r²SCAN+rVV10": {"on_each_member's_sign": {"agree": 2, "disagree": 0}, "on_each_pair's_order": {"agree": 1, "disagree": 0}, "mean_difference": -0.385, "mean_absolute_difference_as_percent_of_the_mean_size": 2.4, "mean_absolute_difference_in_changes_between_members_as_percent_of_their_mean_size": 2.7}}}, {"quantity": "the wurtzite phase's thickness coupling kt², in %", "methods_and_checks": ["DFT, for one domain at 0 K, from structures that the learned potential PET-MAD proposed. Each functional has its own relaxations. Against measurements, the coupling of stress-free cells in r²SCAN+rVV10 had errors of −4 to +94% (7 values) in AlN and its alloys."], "members": [{"member": "Ta", "r²SCAN+rVV10": 36.5, "r²SCAN": 31.2, "PBEsol": 44.6, "HSE06": 35.5}, {"member": "V", "note": "Its own record lists a doubt. In PBEsol and LDA the wurtzite phase's gap is under 0.6 eV, where a functional's error in the gap can weigh heavily on the responses.", "r²SCAN+rVV10": 16.0, "r²SCAN": 13.9, "PBEsol": 21.6, "LDA": 25.6, "HSE06": 15.7}], "agreement": {"margin": 0.15, "all methods": {"on_each_member's_sign": {"agree": 2, "disagree": 0}, "on_each_pair's_order": {"agree": 1, "disagree": 0}}, "r²SCAN against r²SCAN+rVV10": {"on_each_member's_sign": {"agree": 2, "disagree": 0}, "on_each_pair's_order": {"agree": 1, "disagree": 0}, "mean_difference": -3.7, "mean_absolute_difference_as_percent_of_the_mean_size": 14.1, "mean_absolute_difference_in_changes_between_members_as_percent_of_their_mean_size": 15.6}, "PBEsol against r²SCAN+rVV10": {"on_each_member's_sign": {"agree": 2, "disagree": 0}, "on_each_pair's_order": {"agree": 1, "disagree": 0}, "mean_difference": 6.85, "mean_absolute_difference_as_percent_of_the_mean_size": 26.1, "mean_absolute_difference_in_changes_between_members_as_percent_of_their_mean_size": 12.2}, "HSE06 against r²SCAN+rVV10": {"on_each_member's_sign": {"agree": 2, "disagree": 0}, "on_each_pair's_order": {"agree": 1, "disagree": 0}, "mean_difference": -0.65, "mean_absolute_difference_as_percent_of_the_mean_size": 2.5, "mean_absolute_difference_in_changes_between_members_as_percent_of_their_mean_size": 3.4}}}, {"quantity": "the wurtzite phase's C33, in GPa", "methods_and_checks": ["DFT, for one domain at 0 K, from structures that the learned potential PET-MAD proposed. Each functional has its own relaxations. Against measurements, the stiffness of stress-free cells in r²SCAN+rVV10 had errors of −16 to +14% (19 values) in AlN and its alloys."], "members": [{"member": "Ta", "r²SCAN+rVV10": 141.0, "r²SCAN": 152.0, "PBEsol": 111.0, "HSE06": 140.0}, {"member": "V", "note": "Its own record lists a doubt. In PBEsol and LDA the wurtzite phase's gap is under 0.6 eV, where a functional's error in the gap can weigh heavily on the responses.", "r²SCAN+rVV10": 197.0, "r²SCAN": 201.0, "PBEsol": 164.0, "LDA": 162.0, "HSE06": 195.0}], "agreement": {"margin": 1.5, "all methods": {"on_each_member's_sign": {"agree": 2, "disagree": 0}, "on_each_pair's_order": {"agree": 1, "disagree": 0}}, "r²SCAN against r²SCAN+rVV10": {"on_each_member's_sign": {"agree": 2, "disagree": 0}, "on_each_pair's_order": {"agree": 1, "disagree": 0}, "mean_difference": 7.5, "mean_absolute_difference_as_percent_of_the_mean_size": 4.4, "mean_absolute_difference_in_changes_between_members_as_percent_of_their_mean_size": 12.5}, "PBEsol against r²SCAN+rVV10": {"on_each_member's_sign": {"agree": 2, "disagree": 0}, "on_each_pair's_order": {"agree": 1, "disagree": 0}, "mean_difference": -31.5, "mean_absolute_difference_as_percent_of_the_mean_size": 18.6, "mean_absolute_difference_in_changes_between_members_as_percent_of_their_mean_size": 5.4}, "HSE06 against r²SCAN+rVV10": {"on_each_member's_sign": {"agree": 2, "disagree": 0}, "on_each_pair's_order": {"agree": 1, "disagree": 0}, "mean_difference": -1.5, "mean_absolute_difference_as_percent_of_the_mean_size": 0.9, "mean_absolute_difference_in_changes_between_members_as_percent_of_their_mean_size": 1.8}}}]}